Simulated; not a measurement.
{"title": "Selective deposition: the packing of a layer of BuSH [butanethiol] on hydroxylated wurtzite ZnO(0001), with 5.6 bridging OH per nm²", "series": [{"series": "Selective deposition: a layer of BuSH [butanethiol] on each surface", "what_changes": "the surface"}, {"series": "Selective deposition: a layer of each inhibitor on hydroxylated wurtzite ZnO(0001), with 5.6 bridging OH per nm²", "what_changes": "the inhibitor"}], "layer": "a layer of C₄H₉S from BuSH, held by S–Zn bonds, in place of some of the face's OH", "equation": "BuSH + OH* → C₄H₉S* + H₂O", "notation": "A star marks what is bound to the surface.", "method": {"slab": "The slab was cut from the bulk crystal, with 4 bilayers, of which the lowest 2 are held. It has one OH for every two top Zn, at places that were sought with the learned potential PET-MAD and ranked in r²SCAN+rVV10. Its back has H on half of the O, which fills its bands. Its pattern was then repeated in a wider cell. For this record DFT relaxed all but the 72 held atoms of the slab's 152 (Zn₆₄H₁₆O₇₂), in a periodic cell of 12.90 by 12.90 Å at 120° (1.44 nm²) that is 32.5 Å high.", "dft": "Plane-wave PAW DFT, with a cutoff of 540 eV (around which the plane waves fade out), the Γ point alone, Gaussian smearing of 0.01 eV and a dipole correction. Each gas is one molecule in a box, at the same cutoff. Structures were converged on r²SCAN+rVV10's own forces, nearly always to 0.04 eV/Å, and to 0.1 unless a doubt says otherwise, by our optimiser, in which a learned potential only chooses the next point. Each energy is then a single point with a search for lower electronic states, magnetic ones included. The values in HSE06-D3(BJ), optB88-vdW and rev-vdW-DF2 are such single points on r²SCAN+rVV10's structures, and not those methods' own minima or saddles.", "form": "Its form is the product of a first reaction on the clean face: condensation of its S–H with the face's O–H group. Our rule on r²SCAN+rVV10's rates picked it as the likeliest to last, of the forms that were calculated.", "search": "Molecules were added one at a time, from 621 starts in all, which the potential PET-MAD (PET-MAD-S 1.6, learned from r²SCAN without spin), with D3(BJ) added, relaxed and ranked. In that search each took the lowest site that was left, and the earlier ones kept theirs, though DFT may have preferred other sites at each coverage. The best were also annealed from 450 K with a second learned potential. At each listed coverage DFT took a few steps from the best few of each search, and relaxed the lowest. A lower packing may exist."}, "known_errors": ["This method's transition states missed our check against measurements: r²SCAN+rVV10 put 18 of 19, mostly of small molecules on silicon and metals, lower against the gas than experiments do, and was off by 0.38 eV on average (76% of their mean size, or 3.7 decades in a rate at 250 °C), and rev-vdW-DF2 by 0.30 eV (59%). A second check judged r²SCAN+rVV10's mean errors by pass marks that we fixed beforehand. Its measurements are mostly of small molecules, and its desorptions mostly of weakly bound ones, near 200 K. The 55 free-energy barriers to desorption from metals were 22% off, mostly too high, which passes, but is no better than guessing one value for all (rev-vdW-DF2 was 30% off, mostly too low, and misses). Without Au and Ag r²SCAN+rVV10's error is 32%, which would miss. The 31 on bare oxides and graphite were 18% off, which passes (rev-vdW-DF2 was 29% off, and misses). The 20 prefactors of desorption were 1.5 decades off, mostly too high, which only just passes, but is no better than guessing one value for all. The 16 free-energy barriers to a first reaction on metals were 26% off, mostly too low, which misses (rev-vdW-DF2 was 26% off, mostly too low, and misses). The 14 free-energy barriers to a layer's decomposition on metals were 51% off, mostly too high, which misses, and is no better than guessing one value for all (rev-vdW-DF2 was 50% off, and misses). The worst was four times too high, in a perfect layer that left its fragments no free site, and 3 more layers gave no value. The 10 chances that a precursor reacts at a collision were 4.2 decades off, too high in 8, which misses, and is no better than guessing one value for all (rev-vdW-DF2 was 4.0 decades off, too high in 8, and misses). About half of those references are our estimates from the dose that saturates a face, whereas the calculation is for its best site. The 12 chances that H₂ or CH₄ reacts at a collision with a metal were 1.6 decades off, too high in 12, which passes (rev-vdW-DF2 was 1.0 decades off, too high in 10, and passes). The 43 full layers' densities were 27% off, which misses. On metals the outcome was right for 42 of 43 molecules that react on heating, and 18 of 27 that leave whole, which misses. Another 5 of its slowest cases hadn't ended. No rate was checked for a precursor of Mo, Ru or Hf, on a native oxide, or for any precursor on a layer.", "Of 30 random early layers that were searched again, twice as hard and from another seed, 28 (nine on conductors) were compared in r²SCAN+rVV10, as the other two had since been given another form. The full layer's count changed in 10 (36%), by one molecule in seven and by two in three, so its density is rough. At the same coverage the mean energy of adding moved by 0.05 eV on average (4% of its mean size), either way. The first molecule's moved by over 0.1 eV in five, and by 0.69 eV (32%) at most.", "The slab is undoped, so the field of the crystal's spontaneous polarisation isn't screened by carriers.", "Every molecule takes one form, that of the first on the clean face, and counts only if it lies about as close to the face as that. Later reactions, such as further bonds to the face or cross-links, are left out, as are the barriers to adding each molecule. The cell holds a whole number of molecules, so the density comes in steps of 0.69 per nm². A real layer has disorder and gaps that so small a cell can't show.", "Energies are electronic ones, extrapolated to no smearing, with no zero-point, thermal or entropy terms and no spin–orbit coupling. They hold for this slab and coverage, and the slab's size wasn't varied for this case.", "These are calculated steps on ideal slabs, and no forecast of whether or where a film grows, even where the methods agree. A rule that we built on such steps called 22 of 50 published cases of selective deposition rightly (44%), where always saying “no selectivity” gets 25."], "coverages": {"about": "An energy of adding is the equation's, for each molecule that was added since the row before, and is negative where that is favourable. Heights are those of each molecule's top atom above the clean face's four highest heavy atoms. The hidden share and the widest opening (a circle's diameter) are of the molecules' van der Waals spheres, seen from straight above. The spacing is the mean distance to the nearest molecule's foot. Charges are Bader's, for each molecule's largest fragment. All but the energies are r²SCAN+rVV10's.", "in_order": [{"molecules": 0, "per_nm2": 0.0, "protons_on_the_face": {"O–H": 8}, "dipole_e_Å": 0.48, "levels_from_the_vacuum_eV": {"highest_filled": -4.22, "lowest_empty": -2.65}}, {"molecules": 1, "per_nm2": 0.7, "energy_of_adding_eV": {"rev-vdW-DF2": -0.66, "HSE06-D3(BJ)": -0.96}, "bonds_to_the_face": {"S–Zn": {"for_each_molecule": 2.0, "mean_Å": 2.43}}, "heights_Å": [3.3], "spacing_Å": 12.9, "hidden_share": 0.23, "widest_opening_Å": 8.5, "charge_e": -0.57, "protons_on_the_face": {"O–H": 7}, "dipole_e_Å": 0.18, "levels_from_the_vacuum_eV": {"highest_filled": -4.59, "lowest_empty": -2.99}}, {"molecules": 2, "per_nm2": 1.4, "bonds_to_the_face": {"S–Zn": {"for_each_molecule": 2.0, "mean_Å": 2.45}}, "heights_Å": [3.1, 3.4], "spacing_Å": 5.4, "hidden_share": 0.46, "widest_opening_Å": 6.4, "charge_e": -0.55, "protons_on_the_face": {"O–H": 6}, "dipole_e_Å": 0.08, "levels_from_the_vacuum_eV": {"highest_filled": -4.66, "lowest_empty": -3.08}}, {"molecules": 3, "per_nm2": 2.1, "bonds_to_the_face": {"S–Zn": {"for_each_molecule": 1.7, "mean_Å": 2.39}}, "heights_Å": [3.1, 3.4, 4.2], "spacing_Å": 5.2, "hidden_share": 0.67, "widest_opening_Å": 3.2, "charge_e": -0.54, "protons_on_the_face": {"O–H": 5}, "dipole_e_Å": -0.07, "levels_from_the_vacuum_eV": {"highest_filled": -4.8, "lowest_empty": -3.26}}, {"molecules": 4, "per_nm2": 2.8, "bonds_to_the_face": {"S–Zn": {"for_each_molecule": 1.5, "mean_Å": 2.36}}, "heights_Å": [3.5, 3.9, 4.3, 4.5], "spacing_Å": 4.1, "hidden_share": 0.85, "widest_opening_Å": 1.6, "charge_e": -0.52, "protons_on_the_face": {"O–H": 4}, "dipole_e_Å": -0.33, "levels_from_the_vacuum_eV": {"highest_filled": -4.86, "lowest_empty": -3.56}}, {"molecules": 5, "per_nm2": 3.5, "bonds_to_the_face": {"S–Zn": {"for_each_molecule": 1.8, "mean_Å": 2.4}}, "heights_Å": [3.5, 4.6, 5.2, 5.8, 5.9], "spacing_Å": 4.3, "hidden_share": 0.87, "widest_opening_Å": 2.6, "charge_e": -0.51, "protons_on_the_face": {"O–H": 3}, "dipole_e_Å": -0.59, "levels_from_the_vacuum_eV": {"highest_filled": -4.92, "lowest_empty": -3.88}}, {"molecules": 6, "per_nm2": 4.2, "bonds_to_the_face": {"S–Zn": {"for_each_molecule": 2.0, "mean_Å": 2.41}}, "heights_Å": [4.7, 5.2, 5.8, 6.1, 6.1, 6.2], "spacing_Å": 4.0, "hidden_share": 0.92, "widest_opening_Å": 2.6, "charge_e": -0.51, "protons_on_the_face": {"O–H": 2}, "dipole_e_Å": -0.3, "levels_from_the_vacuum_eV": {"highest_filled": -4.92, "lowest_empty": -3.52}}, {"molecules": 7, "per_nm2": 4.9, "bonds_to_the_face": {"S–Zn": {"for_each_molecule": 2.0, "mean_Å": 2.4}}, "heights_Å": [5.6, 5.9, 6.0, 6.2, 6.3, 6.4, 6.5], "spacing_Å": 4.0, "hidden_share": 0.94, "widest_opening_Å": 2.3, "charge_e": -0.49, "protons_on_the_face": {"O–H": 1}, "dipole_e_Å": -0.22, "levels_from_the_vacuum_eV": {"highest_filled": -5.07, "lowest_empty": -3.39}}, {"molecules": 8, "per_nm2": 5.5, "is": "the full layer", "bonds_to_the_face": {"S–Zn": {"for_each_molecule": 2.0, "mean_Å": 2.4}}, "heights_Å": [6.0, 6.2, 6.4, 6.4, 6.5, 6.5, 6.5, 6.6], "spacing_Å": 3.9, "hidden_share": 0.99, "widest_opening_Å": 0.4, "charge_e": -0.49, "dipole_e_Å": -0.18, "levels_from_the_vacuum_eV": {"highest_filled": -5.04, "lowest_empty": -3.34}}]}, "full_layer": {"criterion": "By our own criterion the layer is full once further molecules would each gain over 1.0 eV less than the first, on average. That is, roughly and within bounds of our own, how much more weakly a molecule could bind and still be taken up and stay at 200 °C.", "molecules": 8, "per_nm2": 5.5, "beyond": "The search saw no open site left of the sort that this form needs.", "count_by_each_method_among_the_listed_coverages": {"r²SCAN+rVV10": 8, "rev-vdW-DF2": 8, "optB88-vdW": 8, "HSE06-D3(BJ)": 8}}, "values": [{"quantity": "the energy of adding the first molecule"}, {"quantity": "the mean energy of adding a molecule, up to the full layer", "eV": {"r²SCAN+rVV10": -0.83, "rev-vdW-DF2": -0.84, "optB88-vdW": -0.96, "HSE06-D3(BJ)": -1.05}, "agreement": "The slab's 4 methods with dispersion agree on the sign, and span 0.22 eV, or 27% of r²SCAN+rVV10's value."}], "structure": {"about": "The full layer as r²SCAN+rVV10 relaxed it, in Å, without the hydrogens on carbon. The vacuum lies along +z.", "cell_in_the_plane": [[12.9, 0.0], [-6.45, 11.17]], "molecules": ["C 8.87 0.85 22.14; C 8.35 1.54 20.88; C 8.12 0.58 19.73; C 7.61 1.31 18.50; S 6.78 0.21 17.29", "C 7.45 5.07 22.39; C 6.97 5.80 21.14; C 6.94 4.90 19.92; C 6.46 5.60 18.67; S 6.34 4.42 17.28", "C 12.39 2.38 22.38; C 11.88 3.06 21.12; C 11.83 2.11 19.93; C 11.35 2.78 18.66; S 11.19 1.55 17.31", "C 2.82 7.88 22.38; C 2.28 8.54 21.12; C 2.22 7.59 19.93; C 1.67 8.27 18.68; S 1.55 7.09 17.29", "C 6.30 9.66 22.38; C 6.80 9.82 20.95; C 5.79 9.32 19.92; C 6.35 9.37 18.52; S 5.19 8.60 17.31", "C -2.99 11.73 21.84; C -1.83 11.38 20.92; C -2.21 10.44 19.78; C -3.04 11.11 18.69; S -3.28 9.93 17.31", "C -2.17 7.38 22.30; C -1.47 7.13 20.97; C -2.44 6.65 19.89; C -1.76 6.52 18.54; S -2.91 5.76 17.31", "C 2.67 4.25 22.38; C 3.35 4.21 21.02; C 2.41 3.76 19.91; C 3.09 3.73 18.55; S 1.97 2.96 17.31"], "atoms_of_the_face_that_they_are_bonded_to": "Zn 6.42 1.65 15.41; Zn -0.17 1.75 15.50; Zn 4.90 4.61 15.40; Zn -1.71 4.70 15.50; Zn 3.06 7.33 15.49; Zn -3.24 7.26 15.45; Zn 1.56 10.30 15.51; Zn -4.75 10.20 15.41; Zn 0.10 7.41 15.42; Zn 6.36 7.49 15.51; Zn -1.76 10.14 15.51; Zn 4.84 10.06 15.45; Zn 3.14 1.90 15.50; Zn 9.77 1.83 15.41; Zn 1.60 4.47 15.45; Zn 7.90 4.56 15.49"}, "run_times": ["search for a layer's packing with the learned potential PET-MAD and D3(BJ), 9 runs (166 to 278 atoms): 11 to 918 s each on 32 vCPUs (AMD EPYC).", "r²SCAN+rVV10 relaxation, with the learned potential PET-MAD choosing the steps, 3 runs (152 to 236 atoms): 59 to 423 s each on 16 vCPUs (Intel Xeon).", "r²SCAN+rVV10 single point, with a search for lower electronic states, 11 runs (152 to 248 atoms): 93 to 524 s each on 16 vCPUs (AMD EPYC, Intel Xeon).", "anneals by molecular dynamics, and relaxations with a learned potential, and not DFT, 8 runs (164 to 248 atoms): 145 to 251 s each on one shared H100.", "r²SCAN+rVV10 start of a relaxation, with the learned potential PET-MAD choosing the steps, 40 runs (164 to 248 atoms): 50 to 358 s each on 16 vCPUs (AMD EPYC, Intel Xeon).", "r²SCAN+rVV10 relaxation of a molecule in the DFT code, with the learned potential PET-MAD choosing the steps, 2 runs (3 to 15 atoms): 24 to 33 s each on 8 vCPUs (AMD EPYC, Intel Xeon).", "r²SCAN+rVV10 single point of a molecule in the DFT code, with a search for lower electronic states, 2 runs (3 to 15 atoms): 27 s each on 8 vCPUs (AMD EPYC, Intel Xeon).", "search for a layer's weakest molecule with the learned potential PET-MAD and D3(BJ) (264 atoms): 138 s on 16 vCPUs (Intel Xeon).", "rev-vdW-DF2 single point, with a search for lower electronic states, 9 runs (152 to 248 atoms): 69 to 292 s each on 16 vCPUs (AMD EPYC, Intel Xeon).", "optB88-vdW single point, with a search for lower electronic states, 9 runs (152 to 248 atoms): 76 to 237 s each on 16 vCPUs (AMD EPYC, Intel Xeon).", "HSE06-D3(BJ) single point, with a search for lower electronic states, 9 runs (152 to 248 atoms): 293 to 1,347 s each on 16 vCPUs (AMD EPYC, Intel Xeon).", "rev-vdW-DF2 single point of a molecule in the DFT code, with a search for lower electronic states, 2 runs (3 to 15 atoms): 11 to 24 s each on 8 vCPUs (AMD EPYC).", "optB88-vdW single point of a molecule in the DFT code, with a search for lower electronic states, 2 runs (3 to 15 atoms): 11 to 21 s each on 8 vCPUs (AMD EPYC).", "HSE06-D3(BJ) single point of a molecule in the DFT code, with a search for lower electronic states, 2 runs (3 to 15 atoms): 11 to 27 s each on 8 vCPUs (AMD EPYC)."]}